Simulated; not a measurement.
{"property": "capture of carriers at a defect's level", "host": "α-Al₂O₃", "formula": "Al2O3", "space_group": "R-3c", "defect": "Tc on a site of Al", "symbol": "Tc_Al", "level": "(+2/+1)", "series": ["Capture at the levels of Tc_Al in α-Al₂O₃", "Capture at the (+2/+1) level of Tc_Al in α-Al₂O₃, alone and with a neighbouring defect", "Capture at the (+2/+1) level of defects on a site of Al in α-Al₂O₃", "Capture at the (+2/+1) level of Tc on a cation's site, in several hosts"], "method": "Every value is calculated by DFT, and not measured, in our plane-wave PAW DFT code. Each is under its method's name: the screened hybrid HSE06; DD-r²SCAN, which is r²SCAN with a share of 1/ε∞ = 0.322 of unscreened exact exchange; the middle-range hybrid HISS; or plain r²SCAN, whose gap is too narrow. The cell has 190 sites, on r²SCAN's lattice, with one mean-value k-point and smooth cutoffs centred on 510 eV (HSE06 and HISS) and 540 eV (DD-r²SCAN and r²SCAN). Each charge's start came from a search of many sites, shapes and spins in r²SCAN and HSE06. HSE06 relaxed those starts. To find two states that a downhill path joins, one charge's structure is then given the other charge and relaxed. Each method relaxed both states at those spins, and followed each along the line through the minima, with closed shells kept unpolarised. Lower electronic states were searched for at both minima's structures, and not at the other points. The points take a looser SCF tolerance than the default, which moved a test's energy by under 0.2 meV. Where the carrier leaves its orbital on the defect, the difference of the two curves is extended as a straight line. Levels have Kumagai and Oba's correction (Phys. Rev. B 89, 195205), and count from that method's own band edges. The ions beyond the cell are added, as a second vibration that a point charge displaces, to the relaxation energies, Huang–Rhys factors, light, barriers and cross-sections. Cross-sections follow Alkauskas, Yan and Van de Walle (Phys. Rev. B 90, 075202), on each method's anharmonic curves. All take HSE06's electron–phonon coupling with the bands within 26 meV of the edge, uncorrected for the cell's charge, and a point charge's Sommerfeld factor at HSE06's harmonic mean mass. That analysis is by our own code. There is no spin–orbit coupling, dispersion term, vibrational entropy or narrowing of the gap by vibrations.", "lab_check": {"result": "This kind missed most of the marks that were set before it was compared with measurements. Only its levels passed. The figures are HSE06's, mostly for Si, Ge and GaN, and no gate oxide or silicon nitride was checked.", "levels": "Passed in HSE06 and DD-r²SCAN, and missed in the other two. 55 of 57 were found, and missed by 0.13 eV on average (10% of the gap), and by up to 0.67. DD-r²SCAN's missed by 0.13, HISS's by 0.18 and r²SCAN's by 0.28. Differences within a host missed by 0.14 eV, which is 90% of their mean size, though those over 0.2 eV had the right sign in 93% of pairs. The only three in oxides (Ga₂O₃ and ZnO) were all about 0.4 eV too shallow (34 to 71% of their depth). HSE06's gaps of GaN and AlN are 8% too narrow, and the other hybrids' 5 to 16% too wide. Oxides' gaps may be further off.", "relaxation_energies": "Missed. 20 were too large by 0.17 eV on average (53% of the measured mean), as an offset and not a factor, and the other hybrids' were larger still. In GaN about 0.07 eV of that comes from how the measured ones are defined. Changes within a host were good to 28%, and those over 0.1 eV had the right sign in 96% of pairs. Ten phonon energies were 37% too low, largely as they leave out the ions beyond the cell.", "light": "Missed. All 16 energies were too low, by 0.45 eV on average (17%; DD-r²SCAN's missed by 12% and HISS's by 11%) and by up to 1.3 in ZnO, though changes over 0.2 eV within a host all had the right sign. Ten widths in GaN were within 11% on average, but their order was unreliable.", "cross_sections": "Missed badly. 30 of 44 got a value. The 16 that release under three times their relaxation energy were off by a median factor of 10, and by up to 10⁵. The other 14 were off by a median factor of about 6,000, and by up to 10¹⁰ or more, nearly all too low, as were all 7 at attractive centres.", "barriers": "Missed. The cross-sections' own had a value for only 11, which missed by 0.02 eV on average, or as much as their size. Of the 16 classical barriers on the curves, 8 were under 0.1 eV, and the rest were 0.12 to 2.3 eV. So a high barrier or a small cross-section here doesn't show that the real capture is slow."}, "known_error": "A random sample, of 69 levels of 25 defects, was repeated in HSE06 in a cell about twice as large, at one k-point. In gaps over 2 eV the levels moved by 0.3% of the gap on average, the relaxation energies by 1.5% of their mean and the barriers by 5% of theirs. In narrower gaps those were 1.3%, 7% and 27%, the last mostly in a few cases. Cross-sections typically moved under twofold, but at worst by over 10⁵ (in Ge). By the later, fuller set of those repeats, about one in nine distances between the minima, and one in seven Huang–Rhys factors, moved by 10% or more. Searching 26 crossings in all coordinates changed their barriers by about 20% of their mean, and lowered 5 by over 0.1 eV. In a small cell, VASP's HSE06 repeated 172 sums of the two relaxation energies to 0.3% of their mean in the wider gaps, and to 0.5% in the narrower. In one more it ended in another electronic state, and was 55% higher. A barrier that rests on an extended curve is rough. Searching 47 defects again, with three times the random moves, found a state that was over 0.1 eV lower at 5 of their 154 stable charges (3%), all in oxides.", "definitions": "Q is the mass-weighted distance along the straight line from the higher charge's minimum (x = 0) to the lower's (x = 1). A charge's relaxation energy is its energy at the other's structure above its own minimum. Its phonon energy is from the cell's curvature along Q about that minimum, and its Huang–Rhys factor counts the phonons in its relaxation. A barrier on the curves is the least classical energy at which the two states meet, with the carrier at its band's edge. Tunnelling or a crossing off the line can make a real activation energy far lower, and a repulsive centre's field adds to it. Marcus's is (released − λ)²/4λ, for the mean relaxation energy λ, where the two are within twofold. A capture is inverted if it releases more than the final charge's relaxation energy. Light's energies are vertical ones, between the level and that band's edge. They're given where they lie in the gap and both charges keep the carrier on the defect, and don't show that it glows. A width is at half height, for a Gaussian. It takes one vibration along the line for all those in the cell, and so is narrower than they would give wherever soft and stiff ones both take part. A cross-section is for direct capture by many phonons alone, into one final structure, and is the coefficient over √(3kT/m), with the density-of-states mass. It leaves out capture through excited or hydrogen-like states, other vibrations, Auger capture and light, so a real one can be far larger. The carrier is taken to be in its band, though many oxides trap holes by themselves. A host's atom between the sites, with an empty site beside it, has sometimes just swung aside by about 1 Å, with its bonds whole. A small v is a vacancy.", "band_gap_eV": {"HSE06": 8.11, "DD-r²SCAN": 10.15, "HISS": 9.45, "r²SCAN": 7.15}, "level_above_valence_band_eV": {"HSE06": 1.05, "DD-r²SCAN": 1.64, "HISS": 1.28, "r²SCAN": 0.51}, "distance_between_the_minima_u½Å": {"HSE06": 1.07, "DD-r²SCAN": 1.13, "HISS": 1.12, "r²SCAN": 0.98}, "longest_move_of_an_atom_Å": {"HSE06": 0.12, "DD-r²SCAN": 0.13, "HISS": 0.13, "r²SCAN": 0.1}, "part_of_each_relaxation_energy_from_ions_beyond_the_cell_eV": 0.39, "states": [{"charge": 2, "net_spin_μB": 2, "structure_in_HSE06": "One Tc lies on a 6-fold site of Al, with 6 O at 1.84 to 1.99 Å.", "relaxation_energy_eV": {"HSE06": 1.05, "DD-r²SCAN": 1.15, "HISS": 1.15, "r²SCAN": 0.92}, "phonon_energy_meV": {"HSE06": 72, "DD-r²SCAN": 74, "HISS": 75, "r²SCAN": 70}, "Huang_Rhys_factor": {"HSE06": 13.0, "DD-r²SCAN": 14.0, "HISS": 14.0, "r²SCAN": 11.0}}, {"charge": 1, "net_spin_μB": 3, "structure_in_HSE06": "One Tc lies on a 6-fold site of Al, with 6 O at 1.96 to 2.00 Å.", "relaxation_energy_eV": {"HSE06": 1.18, "DD-r²SCAN": 1.3, "HISS": 1.31, "r²SCAN": 1.05}, "phonon_energy_meV": {"HSE06": 76, "DD-r²SCAN": 77, "HISS": 77, "r²SCAN": 75}, "Huang_Rhys_factor": {"HSE06": 14.0, "DD-r²SCAN": 15.0, "HISS": 15.0, "r²SCAN": 12.0}}], "electron_capture": {"reaction": "Tc_Al(+2) + e⁻ → Tc_Al(+1)", "centre": "attractive", "energy_released_eV": {"HSE06": 7.07, "DD-r²SCAN": 8.51, "HISS": 8.16, "r²SCAN": 6.64}, "barrier_on_the_curves_eV": {"HSE06": "over 2.5", "DD-r²SCAN": "over 2.5", "HISS": "over 2.5", "r²SCAN": "over 2.5"}, "Marcus's_barrier_eV": {"HSE06": "over 2.5", "DD-r²SCAN": "over 2.5", "HISS": "over 2.5", "r²SCAN": "over 2.5"}, "emitted_light_eV": {"HSE06": 5.88, "DD-r²SCAN": 7.21, "HISS": 6.85, "r²SCAN": 5.59}, "its_width_at_0_K_eV": {"HSE06": 0.77, "DD-r²SCAN": 0.81, "HISS": 0.81, "r²SCAN": 0.73}, "absorbed_light_that_frees_the_carrier_eV": {"DD-r²SCAN": 9.66, "HISS": 9.32}, "doubts_on_the_cross_section": "In HSE06 the capture releases over three times its relaxation energy, where one vibration gives far too little, and other routes usually take over. The coupling along the line is very weak, as it is where symmetry forbids it, so other vibrations, or a band just past the edge, may carry the capture. An attractive centre often captures much faster through its hydrogen-like states.", "direct_multiphonon_cross_section_at_300_K_cm²": {"HSE06": "under 1e-24", "DD-r²SCAN": "under 1e-24", "HISS": "under 1e-24", "r²SCAN": "under 1e-24"}, "in_HSE06": {"coupling_eV_per_u½Å": 0.0034, "coupling_taken_at": "Tc_Al(+1)", "Sommerfeld_factor_at_300_K": 20.0}}, "hole_capture": {"reaction": "Tc_Al(+1) + h⁺ → Tc_Al(+2)", "centre": "repulsive", "energy_released_eV": {"HSE06": 1.05, "DD-r²SCAN": 1.64, "HISS": 1.28, "r²SCAN": 0.51}, "barrier_on_the_curves_eV": {"HSE06": 0.0, "DD-r²SCAN": 0.07, "HISS": 0.0, "r²SCAN": 0.05}, "Marcus's_barrier_eV": {"HSE06": 0.0, "DD-r²SCAN": 0.04, "HISS": 0.0, "r²SCAN": 0.06}, "emitted_light_eV": {"DD-r²SCAN": 0.49, "HISS": 0.13}, "absorbed_light_that_frees_the_carrier_eV": {"HSE06": 2.23, "DD-r²SCAN": 2.94, "HISS": 2.59, "r²SCAN": 1.56}, "direct_multiphonon_cross_section_at_300_K_cm²": {"HSE06": 2.4e-18, "DD-r²SCAN": 9.3e-19, "HISS": 2.4e-18, "r²SCAN": 5.3e-19}, "its_range_among_the_hybrids_in_decades": 0.4, "in_HSE06": {"coupling_eV_per_u½Å": 0.025, "coupling_taken_at": "Tc_Al(+2)", "Sommerfeld_factor_at_300_K": 0.0013, "coefficient_at_300_K_cm³_per_s": 1.9e-11, "cross_section_cm²": {"150 K": 3.3e-19, "450 K": 5.5e-18}, "its_activation_energy_near_300_K_eV": 0.06}}, "agreement_between_methods": {"the_level_lies": {"in the gap's lower half": "HSE06, DD-r²SCAN, HISS and r²SCAN"}, "the_lower_barrier_on_the_curves_is": {"the hole's": "HSE06, DD-r²SCAN, HISS and r²SCAN"}, "the_electron's_capture_is": {"inverted": "HSE06, DD-r²SCAN, HISS and r²SCAN"}, "the_hole's_capture_is": {"not inverted": "HSE06 and r²SCAN", "inverted": "DD-r²SCAN and HISS"}, "range_of_λ_among_the_hybrids_as_percent_of_its_mean": 10}, "atoms_in_HSE06": {"orbital_that_takes_the_carrier": "By Löwdin's projections at x = 0.5 and one k-point, which can make like atoms differ, it has 62% on Tc1 (mostly d), 10% on O1 (mostly p) and 8% on O2 (mostly p), and 1% on the half of the atoms that is furthest from the defect.", "bonds_and_near_distances_that_change_most_Å_from_+2_to_+1": ["O1–Al5 2.108 → 1.960", "O1–Tc1 1.844 → 1.956", "O1–Al1 2.116 → 2.013", "Al2–O2 2.105 → 2.013", "O2–Tc1 1.866 → 1.956", "O2–Al4 2.041 → 1.960"], "columns": "atom | place at x = 0, in Å from the defect's middle | move to x = 1, in Å | moments at x = 0 and 1, in μB | Bader charges likewise", "nearest_atoms": ["Tc1 | 0.00 0.00 0.00 | -0.02 0.01 0.00 | 1.50 2.33 | 2.46 2.19", "O1 | 1.63 -0.02 0.87 | 0.09 -0.07 0.04 | 0.06 0.10 | -1.34 -1.52", "O2 | -0.90 -1.36 0.90 | -0.07 -0.07 0.00 | 0.08 0.10 | -1.38 -1.52", "O3 | -0.78 1.52 0.90 | -0.01 0.04 0.00 | 0.12 0.10 | -1.46 -1.52", "O4 | 0.69 1.30 -1.30 | 0.03 0.03 -0.03 | 0.02 0.06 | -1.48 -1.54", "O5 | -1.49 -0.01 -1.31 | -0.03 -0.01 -0.02 | 0.04 0.06 | -1.51 -1.54", "O6 | 0.76 -1.28 -1.32 | 0.00 0.00 -0.01 | 0.06 0.06 | -1.51 -1.54", "Al1 | 2.45 -1.44 -0.47 | -0.02 0.03 0.03 | 0.01 0.01 | 2.59 2.59", "Al2 | -2.50 -1.40 -0.47 | 0.04 0.00 0.02 | 0.01 0.01 | 2.59 2.59", "Al3 | 2.40 1.47 1.78 | 0.00 -0.04 -0.03 | 0.01 0.01 | 2.59 2.59", "Al4 | -2.44 -1.37 2.25 | 0.02 -0.01 -0.02 | 0.01 0.01 | 2.59 2.59", "Al5 | 2.41 -1.40 2.26 | -0.02 0.03 -0.03 | 0.00 0.01 | 2.59 2.59"]}, "curves_in_HSE06": {"columns": "x | Q in u½Å | the cell's energy in eV above its own minimum, of Tc_Al(+2) | of Tc_Al(+1). Brackets mark a point that the curve leaves out, as one charge's electrons are changing their state there or before it, and a dash one that wasn't obtained.", "points": ["-1.80 | -1.92 | 2.614 | 6.527", "-1.35 | -1.43 | 1.412 | 4.495", "-0.90 | -0.96 | 0.612 | 2.903", "-0.45 | -0.48 | 0.149 | 1.675", "0.00 | 0.00 | 0.000 | 0.788", "0.25 | 0.27 | 0.043 | 0.441", "0.50 | 0.53 | 0.170 | 0.195", "0.75 | 0.80 | 0.375 | 0.049", "1.00 | 1.07 | 0.654 | 0.000", "1.42 | 1.52 | 1.292 | 0.140", "1.88 | 2.00 | (2.051) | 0.602", "2.34 | 2.49 | – | 1.404", "2.81 | 3.00 | – | 2.608"]}, "host_crystal": {"primitive_cell_Å": ["-4.7596 0.0000 0.0000", "2.3798 -4.1219 0.0000", "-2.3798 1.3740 4.3321"], "supercell_matrix": [[-2, -3, -1], [0, 2, -1], [3, 0, -1]], "nearest_image_Å": 12.7, "means_over_directions_in_r²SCAN": {"optical_permittivity": 3.1, "static_permittivity": 10.1, "mean_longitudinal_optical_phonon_meV": 108}, "masses_of_one_band_and_valley_in_HSE06": {"electron": {"density_of_states": 0.38, "harmonic_mean": 0.38}, "hole": {"density_of_states": 2.1, "harmonic_mean": 0.9}}}, "run_times": ["HSE06 relaxation and search for lower electronic states in our DFT code, 3 runs (190 atoms): 20 to 48 s each on one H100.", "HSE06 in our DFT code: both charges' relaxations, the points of both curves, and the searches for lower electronic states (190 atoms): 203 s on one H100.", "HSE06 relaxation of the perfect supercell, and band edges in the primitive cell, in our DFT code (190 atoms): 22 s on one H200.", "HSE06 electron–phonon couplings with the band edges in our DFT code (190 atoms): 142 s on one H100.", "DD-r²SCAN in our DFT code: both charges' relaxations, the points of both curves, and the searches for lower electronic states (190 atoms): 295 s on one H100.", "DD-r²SCAN relaxation of the perfect supercell, and band edges in the primitive cell, in our DFT code (190 atoms): 14 s on one H200.", "HISS in our DFT code: both charges' relaxations, the points of both curves, and the searches for lower electronic states (190 atoms): 262 s on one H100.", "HISS relaxation of the perfect supercell, and band edges in the primitive cell, in our DFT code (190 atoms): 28 s on one H200.", "r²SCAN in our DFT code: both charges' relaxations, the points of both curves, and the searches for lower electronic states (190 atoms): 794 s on 32 vCPUs (AMD EPYC 9755).", "r²SCAN relaxation of the perfect supercell, and band edges in the primitive cell, in our DFT code (190 atoms): 12 s on 32 vCPUs (AMD EPYC)."]}